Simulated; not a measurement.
{"series": "insertion in a surface bond, as the reaction changes (crystal: 3C-SiC; face: (001)-2×1; cover of the other sites: H; other atom's group: H; at a surface Si atom)", "what_changes": "the reaction", "about": "These values are gathered from the members' own records, and the series may have further members that aren't given here. A pair of members is compared in the methods that have both. The methods disagree on it if two put it in opposite orders, each by more than any stated margin, and it's otherwise too close to tell if one is within that margin. Signs are counted likewise. A percentage is null where the mean size is within the margin. Agreement between methods doesn't show that they're right.", "quantities": [{"quantity": "the barrier from the lowest earlier minimum on the surface to the saddle, in eV", "methods_and_checks": ["Plane-wave PAW DFT on slabs in the DFT code, with no zero-point terms. A learned potential proposed the structures, r²SCAN+rVV10 converged them, and any other method is a single point on those. This sort of step hasn't been checked against measurements. Where 17 of our saddles' energies from the gas were set against experiments, mostly for small molecules on silicon and metals, r²SCAN+rVV10 was off by 0.38 eV on average (70% of their mean size), and too low in 16. On the same structures the error was 0.30 eV (55%) in rev-vdW-DF2, 0.28 eV (51%) in RPBE. RPBE has no dispersion term, so can put a state that dispersion binds, as it does a large adsorbed molecule, far too high. The methods' agreement is therefore also counted without it."], "members": [{"member": "SiCl₂(g) + CH₃* → CH₂(SiHCl₂)*", "r²SCAN+rVV10": 1.82, "HSE06-D3(BJ)": 2.09, "rev-vdW-DF2": 1.88, "RPBE": 1.83, "ωB97M-V": 2.23}, {"member": "SiH₂(g) + CH₃* → CH₂(SiH₃)*", "note": "Its own record lists a doubt.", "r²SCAN+rVV10": 0.57, "HSE06-D3(BJ)": 0.7, "rev-vdW-DF2": 0.6, "RPBE": 0.67, "ωB97M-V": 0.88}], "agreement": {"margin": 0.03, "all methods but RPBE": {"on_each_member's_sign": {"agree": 2, "disagree": 0}, "on_each_pair's_order": {"agree": 1, "disagree": 0}}, "all methods": {"on_each_member's_sign": {"agree": 2, "disagree": 0}, "on_each_pair's_order": {"agree": 1, "disagree": 0}}, "HSE06-D3(BJ) against r²SCAN+rVV10": {"on_each_member's_sign": {"agree": 2, "disagree": 0}, "on_each_pair's_order": {"agree": 1, "disagree": 0}, "mean_difference": 0.2, "mean_absolute_difference_as_percent_of_the_mean_size": 16.7, "mean_absolute_difference_in_changes_between_members_as_percent_of_their_mean_size": 11.2}, "rev-vdW-DF2 against r²SCAN+rVV10": {"on_each_member's_sign": {"agree": 2, "disagree": 0}, "on_each_pair's_order": {"agree": 1, "disagree": 0}, "mean_difference": 0.045, "mean_absolute_difference_as_percent_of_the_mean_size": 3.8, "mean_absolute_difference_in_changes_between_members_as_percent_of_their_mean_size": 2.4}, "ωB97M-V against r²SCAN+rVV10": {"on_each_member's_sign": {"agree": 2, "disagree": 0}, "on_each_pair's_order": {"agree": 1, "disagree": 0}, "mean_difference": 0.36, "mean_absolute_difference_as_percent_of_the_mean_size": 30.1, "mean_absolute_difference_in_changes_between_members_as_percent_of_their_mean_size": 8.0}, "RPBE against r²SCAN+rVV10": {"on_each_member's_sign": {"agree": 2, "disagree": 0}, "on_each_pair's_order": {"agree": 1, "disagree": 0}, "mean_difference": 0.055, "mean_absolute_difference_as_percent_of_the_mean_size": 4.6, "mean_absolute_difference_in_changes_between_members_as_percent_of_their_mean_size": 7.2}}}, {"quantity": "the largest rise on the whole way from the reactants to the products, any desorption included, in eV", "methods_and_checks": ["Plane-wave PAW DFT on slabs in the DFT code, with no zero-point terms. A learned potential proposed the structures, r²SCAN+rVV10 converged them, and any other method is a single point on those. This sort of step hasn't been checked against measurements. Where 17 of our saddles' energies from the gas were set against experiments, mostly for small molecules on silicon and metals, r²SCAN+rVV10 was off by 0.38 eV on average (70% of their mean size), and too low in 16. On the same structures the error was 0.30 eV (55%) in rev-vdW-DF2, 0.28 eV (51%) in RPBE. RPBE has no dispersion term, so can put a state that dispersion binds, as it does a large adsorbed molecule, far too high. The methods' agreement is therefore also counted without it."], "members": [{"member": "SiCl₂(g) + CH₃* → CH₂(SiHCl₂)*", "r²SCAN+rVV10": 1.82, "HSE06-D3(BJ)": 2.09, "rev-vdW-DF2": 1.88, "RPBE": 2.08, "ωB97M-V": 2.23}, {"member": "SiH₂(g) + CH₃* → CH₂(SiH₃)*", "note": "Its own record lists a doubt.", "r²SCAN+rVV10": 0.57, "HSE06-D3(BJ)": 0.7, "rev-vdW-DF2": 0.6, "RPBE": 0.67, "ωB97M-V": 0.88}], "agreement": {"margin": 0.03, "all methods but RPBE": {"on_each_member's_sign": {"agree": 2, "disagree": 0}, "on_each_pair's_order": {"agree": 1, "disagree": 0}}, "all methods": {"on_each_member's_sign": {"agree": 2, "disagree": 0}, "on_each_pair's_order": {"agree": 1, "disagree": 0}}, "HSE06-D3(BJ) against r²SCAN+rVV10": {"on_each_member's_sign": {"agree": 2, "disagree": 0}, "on_each_pair's_order": {"agree": 1, "disagree": 0}, "mean_difference": 0.2, "mean_absolute_difference_as_percent_of_the_mean_size": 16.7, "mean_absolute_difference_in_changes_between_members_as_percent_of_their_mean_size": 11.2}, "rev-vdW-DF2 against r²SCAN+rVV10": {"on_each_member's_sign": {"agree": 2, "disagree": 0}, "on_each_pair's_order": {"agree": 1, "disagree": 0}, "mean_difference": 0.045, "mean_absolute_difference_as_percent_of_the_mean_size": 3.8, "mean_absolute_difference_in_changes_between_members_as_percent_of_their_mean_size": 2.4}, "ωB97M-V against r²SCAN+rVV10": {"on_each_member's_sign": {"agree": 2, "disagree": 0}, "on_each_pair's_order": {"agree": 1, "disagree": 0}, "mean_difference": 0.36, "mean_absolute_difference_as_percent_of_the_mean_size": 30.1, "mean_absolute_difference_in_changes_between_members_as_percent_of_their_mean_size": 8.0}, "RPBE against r²SCAN+rVV10": {"on_each_member's_sign": {"agree": 2, "disagree": 0}, "on_each_pair's_order": {"agree": 1, "disagree": 0}, "mean_difference": 0.18, "mean_absolute_difference_as_percent_of_the_mean_size": 15.1, "mean_absolute_difference_in_changes_between_members_as_percent_of_their_mean_size": 12.8}}}, {"quantity": "the saddle's energy from the gas, in eV", "methods_and_checks": ["Plane-wave PAW DFT on slabs in the DFT code, with no zero-point terms. A learned potential proposed the structures, r²SCAN+rVV10 converged them, and any other method is a single point on those. This sort of step hasn't been checked against measurements. Where 17 of our saddles' energies from the gas were set against experiments, mostly for small molecules on silicon and metals, r²SCAN+rVV10 was off by 0.38 eV on average (70% of their mean size), and too low in 16. On the same structures the error was 0.30 eV (55%) in rev-vdW-DF2, 0.28 eV (51%) in RPBE. RPBE has no dispersion term, so can put a state that dispersion binds, as it does a large adsorbed molecule, far too high. The methods' agreement is therefore also counted without it."], "members": [{"member": "SiCl₂(g) + CH₃* → CH₂(SiHCl₂)*", "r²SCAN+rVV10": 1.37, "HSE06-D3(BJ)": 1.43, "rev-vdW-DF2": 1.5, "RPBE": 2.08, "ωB97M-V": 1.8}, {"member": "SiH₂(g) + CH₃* → CH₂(SiH₃)*", "note": "Its own record lists a doubt.", "r²SCAN+rVV10": 0.18, "HSE06-D3(BJ)": 0.25, "rev-vdW-DF2": 0.25, "RPBE": 0.68, "ωB97M-V": 0.58}], "agreement": {"margin": 0.03, "all methods but RPBE": {"on_each_member's_sign": {"agree": 2, "disagree": 0}, "on_each_pair's_order": {"agree": 1, "disagree": 0}}, "all methods": {"on_each_member's_sign": {"agree": 2, "disagree": 0}, "on_each_pair's_order": {"agree": 1, "disagree": 0}}, "HSE06-D3(BJ) against r²SCAN+rVV10": {"on_each_member's_sign": {"agree": 2, "disagree": 0}, "on_each_pair's_order": {"agree": 1, "disagree": 0}, "mean_difference": 0.065, "mean_absolute_difference_as_percent_of_the_mean_size": 8.4, "mean_absolute_difference_in_changes_between_members_as_percent_of_their_mean_size": 0.8}, "rev-vdW-DF2 against r²SCAN+rVV10": {"on_each_member's_sign": {"agree": 2, "disagree": 0}, "on_each_pair's_order": {"agree": 1, "disagree": 0}, "mean_difference": 0.1, "mean_absolute_difference_as_percent_of_the_mean_size": 12.9, "mean_absolute_difference_in_changes_between_members_as_percent_of_their_mean_size": 5.0}, "ωB97M-V against r²SCAN+rVV10": {"on_each_member's_sign": {"agree": 2, "disagree": 0}, "on_each_pair's_order": {"agree": 1, "disagree": 0}, "mean_difference": 0.415, "mean_absolute_difference_as_percent_of_the_mean_size": 53.5, "mean_absolute_difference_in_changes_between_members_as_percent_of_their_mean_size": 2.5}, "RPBE against r²SCAN+rVV10": {"on_each_member's_sign": {"agree": 2, "disagree": 0}, "on_each_pair's_order": {"agree": 1, "disagree": 0}, "mean_difference": 0.605, "mean_absolute_difference_as_percent_of_the_mean_size": 78.1, "mean_absolute_difference_in_changes_between_members_as_percent_of_their_mean_size": 17.6}}}, {"quantity": "the adsorption energy, in eV", "methods_and_checks": ["Plane-wave PAW DFT on slabs in the DFT code, with no zero-point terms. A learned potential proposed the structures, r²SCAN+rVV10 converged them, and any other method is a single point on those. This sort of step hasn't been checked against measurements. Where 17 of our saddles' energies from the gas were set against experiments, mostly for small molecules on silicon and metals, r²SCAN+rVV10 was off by 0.38 eV on average (70% of their mean size), and too low in 16. On the same structures the error was 0.30 eV (55%) in rev-vdW-DF2, 0.28 eV (51%) in RPBE. RPBE has no dispersion term, so can put a state that dispersion binds, as it does a large adsorbed molecule, far too high. The methods' agreement is therefore also counted without it."], "members": [{"member": "SiCl₂(g) + CH₃* → CH₂(SiHCl₂)*", "r²SCAN+rVV10": -0.44, "HSE06-D3(BJ)": -0.65, "rev-vdW-DF2": -0.38, "RPBE": 0.25, "ωB97M-V": -0.43}, {"member": "SiH₂(g) + CH₃* → CH₂(SiH₃)*", "note": "Its own record lists a doubt.", "r²SCAN+rVV10": -0.39, "HSE06-D3(BJ)": -0.46, "rev-vdW-DF2": -0.35, "RPBE": 0.0, "ωB97M-V": -0.3}], "agreement": {"margin": 0.03, "all methods but RPBE": {"on_each_member's_sign": {"agree": 2, "disagree": 0}, "on_each_pair's_order": {"agree": 0, "disagree": 0, "too_close_to_tell": 1}}, "all methods": {"on_each_member's_sign": {"agree": 0, "disagree": 1, "too_close_to_tell": 1}, "on_each_pair's_order": {"agree": 0, "disagree": 1}}, "HSE06-D3(BJ) against r²SCAN+rVV10": {"on_each_member's_sign": {"agree": 2, "disagree": 0}, "on_each_pair's_order": {"agree": 1, "disagree": 0}, "mean_difference": -0.14, "mean_absolute_difference_as_percent_of_the_mean_size": 33.7, "mean_absolute_difference_in_changes_between_members_as_percent_of_their_mean_size": 280.0}, "rev-vdW-DF2 against r²SCAN+rVV10": {"on_each_member's_sign": {"agree": 2, "disagree": 0}, "on_each_pair's_order": {"agree": 0, "disagree": 0, "too_close_to_tell": 1}, "mean_difference": 0.05, "mean_absolute_difference_as_percent_of_the_mean_size": 12.0, "mean_absolute_difference_in_changes_between_members_as_percent_of_their_mean_size": 40.0}, "ωB97M-V against r²SCAN+rVV10": {"on_each_member's_sign": {"agree": 2, "disagree": 0}, "on_each_pair's_order": {"agree": 1, "disagree": 0}, "mean_difference": 0.05, "mean_absolute_difference_as_percent_of_the_mean_size": 12.0, "mean_absolute_difference_in_changes_between_members_as_percent_of_their_mean_size": 160.0}, "RPBE against r²SCAN+rVV10": {"on_each_member's_sign": {"agree": 0, "disagree": 1, "too_close_to_tell": 1}, "on_each_pair's_order": {"agree": 0, "disagree": 1}, "mean_difference": 0.54, "mean_absolute_difference_as_percent_of_the_mean_size": 130.1, "mean_absolute_difference_in_changes_between_members_as_percent_of_their_mean_size": 600.0}}}, {"quantity": "the reaction energy, in eV", "methods_and_checks": ["Plane-wave PAW DFT on slabs in the DFT code, with no zero-point terms. A learned potential proposed the structures, r²SCAN+rVV10 converged them, and any other method is a single point on those. This sort of step hasn't been checked against measurements. Where 17 of our saddles' energies from the gas were set against experiments, mostly for small molecules on silicon and metals, r²SCAN+rVV10 was off by 0.38 eV on average (70% of their mean size), and too low in 16. On the same structures the error was 0.30 eV (55%) in rev-vdW-DF2, 0.28 eV (51%) in RPBE. RPBE has no dispersion term, so can put a state that dispersion binds, as it does a large adsorbed molecule, far too high. The methods' agreement is therefore also counted without it."], "members": [{"member": "SiCl₂(g) + CH₃* → CH₂(SiHCl₂)*", "r²SCAN+rVV10": -1.93, "HSE06-D3(BJ)": -2.0, "rev-vdW-DF2": -1.57, "RPBE": -0.98, "ωB97M-V": -1.79}, {"member": "SiH₂(g) + CH₃* → CH₂(SiH₃)*", "note": "Its own record lists a doubt.", "r²SCAN+rVV10": -2.76, "HSE06-D3(BJ)": -2.77, "rev-vdW-DF2": -2.5, "RPBE": -2.09, "ωB97M-V": -2.56}], "agreement": {"margin": 0.03, "all methods but RPBE": {"on_each_member's_sign": {"agree": 2, "disagree": 0}, "on_each_pair's_order": {"agree": 1, "disagree": 0}}, "all methods": {"on_each_member's_sign": {"agree": 2, "disagree": 0}, "on_each_pair's_order": {"agree": 1, "disagree": 0}}, "HSE06-D3(BJ) against r²SCAN+rVV10": {"on_each_member's_sign": {"agree": 2, "disagree": 0}, "on_each_pair's_order": {"agree": 1, "disagree": 0}, "mean_difference": -0.04, "mean_absolute_difference_as_percent_of_the_mean_size": 1.7, "mean_absolute_difference_in_changes_between_members_as_percent_of_their_mean_size": 7.2}, "rev-vdW-DF2 against r²SCAN+rVV10": {"on_each_member's_sign": {"agree": 2, "disagree": 0}, "on_each_pair's_order": {"agree": 1, "disagree": 0}, "mean_difference": 0.31, "mean_absolute_difference_as_percent_of_the_mean_size": 13.2, "mean_absolute_difference_in_changes_between_members_as_percent_of_their_mean_size": 12.0}, "ωB97M-V against r²SCAN+rVV10": {"on_each_member's_sign": {"agree": 2, "disagree": 0}, "on_each_pair's_order": {"agree": 1, "disagree": 0}, "mean_difference": 0.17, "mean_absolute_difference_as_percent_of_the_mean_size": 7.2, "mean_absolute_difference_in_changes_between_members_as_percent_of_their_mean_size": 7.2}, "RPBE against r²SCAN+rVV10": {"on_each_member's_sign": {"agree": 2, "disagree": 0}, "on_each_pair's_order": {"agree": 1, "disagree": 0}, "mean_difference": 0.81, "mean_absolute_difference_as_percent_of_the_mean_size": 34.5, "mean_absolute_difference_in_changes_between_members_as_percent_of_their_mean_size": 33.7}}}]}